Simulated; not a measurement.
{"formula": "LiCuGa2Te4", "space_group": "I-4", "property": "refractive index and optical absorption", "method": {"name": "r²SCAN+rVV10 by independent particles, moved to HSE06's gap, without excitons, local fields, phonons or spin–orbit coupling", "program": "dft", "known_error": "In our tests on 54 crystals with direct gaps over 1.2 eV, it missed the refractive index measured below the gap by 3% on average, while Abbe numbers were about a quarter too high, and absorption near the edge was often only half the measured."}, "notes": ["The onsets share the error of HSE06's gap. In our tests on 80 compounds of Cu or Ag, HSE06 missed the measured gap by 0.35 eV on average, and was usually too narrow.", "The remaining notes are on the crystal's structure and ground state.", "r²SCAN+rVV10 puts Cu's and Ag's filled d levels too high, so such a compound's gap is typically 0.6 to 1.1 eV too narrow, and can close.", "With spin–orbit coupling a gap in r²SCAN+rVV10 is usually too narrow, so it needn't be nearer the real one than the gap without."], "caution": "Some of these results are doubtful; see the notes after them.", "values": {"refractive_index_at_long_wavelengths": 2.89, "electronic_permittivity": 8.33, "refractive_index_at_589_nm": 3.48, "refractive_index_at_589_nm_by_polarisation": {"across c": 3.5, "along c": 3.45}, "birefringence_at_long_wavelengths": 0.016, "birefringence_at_589_nm": 0.052, "abbe_number": null, "onset_of_direct_absorption_at_1_per_μm_eV": 1.93, "onset_above_band_gap_eV": 0.13, "onset_of_direct_absorption_at_10_per_μm_eV": 2.46, "direct_absorption_at_589_nm_per_μm": 3.1, "efficiency_of_an_ideal_solar_cell_0.5_μm_thick_by_direct_absorption_percent": 22.6}, "structure": {"cell": {"a": 6.113, "c": 11.971}, "sites": [["Li", "2a", 0, 0, 0], ["Cu", "2c", 0, 0.5, 0.25], ["Ga", "2b", 0, 0, 0.5], ["Ga", "2d", 0, 0.5, 0.75], ["Te", "8g", 0.2421, 0.2506, 0.3718]], "relaxed_in": "r²SCAN+rVV10", "starting_structure": "a calculated one, made by putting other elements into a structure from the Materials Project or the Crystallography Open Database and relaxing it with the learned potential PET-OMat"}, "ground_state": {"method": "r²SCAN+rVV10", "program": "dft", "energy_above_hull_meV_per_atom": 10, "magnetic_order": "none"}, "notes_on_the_results": {"notes": ["Every transition is moved up by 0.56 eV, which makes the least direct gap 1.84 eV, as in HSE06. The band gap in HSE06 is 1.81 eV, and without phonons nothing is absorbed between the two.", "The transition across r²SCAN+rVV10's least direct gap, at Γ, is allowed: its Kane energy 2|p|²/m is 2.47 eV, as a mean over polarisations (0.00 across c and 7.4 along c). Another strong transition lies only 0.08 eV higher, and isn't counted.", "The polarisations' onsets lie close together: their spread, from where one reaches 1 per μm to where all do, is 0.07 eV.", "Up to 9 eV, the mean ε₂, smoothed by 0.1 eV, has peaks of 11 at 2.8 eV and 11 at 5.2 eV.", "Light of 589 nm lies above the direct gap, so the index there is the real part of a complex one, which we haven't tested and which can change fast with the wavelength. The mean index rises by 0.8165 from 656 to 486 nm, for an Abbe number of 3.0, which doesn't count, since the crystal absorbs at or near those wavelengths.", "Sunlight (AM1.5G) offers 19.4 mA/cm² above the band gap of 1.81 eV, of which a film 500 nm thick on a mirror, with no reflection at its front, absorbs 16.3. With only the radiative loss of a perfect absorber with that gap, a film's efficiency would be 22.6%.", "Spin–orbit coupling, which is left out, narrows the least direct gap by 0.25 eV, and may move the onsets by as much. The absorption at 589 nm could then be much stronger."]}, "run_times": {"this_property": ["HSE06 single point with band energies (8 atoms, 75 k-points, bands at 4 k-points): 43 s on 16 vCPUs (AMD EPYC).", "r²SCAN+rVV10 single point with independent-particle optics (8 atoms, 75 k-points, 97 bands, k·p interpolation between the k-points): 56 s on 4 vCPUs (Intel Xeon).", "r²SCAN+rVV10 single point with independent-particle optics (8 atoms, 75 k-points, 1 k-point for the optics, 13 empty bands): 50 s on 4 vCPUs (Intel Xeon).", "Together these used 19 vCPU-minutes."]}}